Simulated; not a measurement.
{"formula": "Zr3PSe3", "space_group": "P2_1/m", "property": "plasma frequency and Fermi velocity", "method": {"name": "r²SCAN", "program": "The DFT code and BoltzTraP2 26.3.1", "known_error": "In our tests on 28 metals, its plasma frequencies missed the measured ones by 13% in the median and were mostly too high, most of all in the magnets Fe and FeSn, at 1.7 and 2.6 times the measured."}, "notes": ["BoltzTraP2 interpolated the bands from 482 irreducible k-points. The sums over the Fermi surface are at 300 K, without spin–orbit coupling. The plasma frequency is Drude's, unscreened. All electrons are taken to have one mean free path λ, which isn't calculated. Correlations that make electrons heavier are left out."], "caution": "The crystal's structure or ground state is in some doubt; see the notes after the results.", "structure": {"cell": {"a": 7.681, "b": 3.811, "c": 10.665, "beta": 90.27}, "sites": [["Zr", "2e", 0.1044, 0.25, 0.1204], ["Zr", "2e", 0.1208, 0.25, 0.6362], ["Zr", "2e", 0.6594, 0.25, 0.1282], ["P", "2e", 0.1201, 0.25, 0.8768], ["Se", "2e", 0.137, 0.25, 0.3769], ["Se", "2e", 0.6186, 0.25, 0.87], ["Se", "2e", 0.6336, 0.25, 0.3765]], "relaxed_in": "r²SCAN", "starting_structure": "a calculated one from the Alexandria database"}, "values": {"plasma_frequency_eV": 2.99, "rms_fermi_velocity_1e5_m_per_s": 4.61, "resistivity_times_mean_free_path_1e-16_ohm_m2": 27.4, "lowest_plasma_frequency_eV": 1.2, "highest_plasma_frequency_eV": 4.02, "resistivity_times_mean_free_path_along_best_axis_1e-16_ohm_m2": 17.3, "resistivity_times_mean_free_path_along_worst_axis_1e-16_ohm_m2": 149}, "ground_state": {"method": "r²SCAN", "program": "dft", "energy_above_hull_meV_per_atom": 37, "magnetic_order": "none"}, "notes_on_the_results": {"notes": ["The plasma frequency is 4.02 eV along b, 3.04 along c and 1.20 along a, with a root mean square of 2.99. On their own k-mesh, these sums have 0.36 states per eV and atom at the Fermi level.", "The resistivity times λ is 17.3 × 10⁻¹⁶ Ω m² along b, 22.1 along c and 149 along a, with a harmonic mean of 27.4.", "The remaining notes are on the crystal's structure and ground state.", "The crystal lies 37 meV per atom above another structure of this formula, one built by analogy with a form of Hf₃PSe₃, in space group I4_132."]}, "run_times": {"this_property": ["r²SCAN single point with band energies, 5 runs (14 atoms, 144 k-points): from 15 s (bands at 70 k-points) to 37 s (bands at 320 k-points) on 16 vCPUs (AMD EPYC), summing to 2.3 min.", "BoltzTraP2, band interpolation and Boltzmann transport, 3 runs (14 atoms, 6 bands): from 2 s (195 irreducible k-points) to 4 s (482 irreducible k-points) on 4 vCPUs (AMD EPYC), summing to 9 s.", "Together these used 37 vCPU-minutes."]}}